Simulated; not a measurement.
{"property": "binding energies and charge levels of a defect pair", "host": "bixbyite In₂O₃", "formula": "In2O3", "space_group": "Ia-3", "defect": "Si on a site of In next to Sn on a site of In", "symbol": "Si_In–Sn_In", "method": "The defects' values and the gaps are calculated by DFT, and not measured. The main ones are the hybrid HSE06's, with PBE0's and r²SCAN's beside them where those were obtained. The program is the DFT code, a plane-wave PAW code, at 420 eV, with one mean-value k-point in each supercell. In every functional the cell is held at r²SCAN's lattice, and the host's sites and the distances between them are r²SCAN's. At each charge r²SCAN relaxed many starts in the small cell (sites, bonds made or broken, spins and random moves), and the best of those in the main cell. HSE06 then relaxed the best few at the charges that might be stable, with further starts where a carrier might settle on one atom. PBE0, whose gap is wider, relaxed HSE06's lowest states again. Charged cells have Kumagai and Oba's correction (Phys. Rev. B 89, 195205), by our own code, with the static permittivity. Band edges are the perfect crystal's in the same functional, a hybrid's from a coarse mesh plus r²SCAN's change to a fine one, and they aren't shifted to the measured gap. As a check of the size, r²SCAN's lowest structures were relaxed again in the large cell. There is no spin–orbit coupling, dispersion term or vibrational energy. Each run's spin is collinear and fixed. Open shells with no net spin were tried only on dangling bonds in a covalent crystal, or where some moments had turned over by themselves. Holes on separate anions were mostly tried only with parallel spins, so their net spin is undecided.", "known_error": "Against 60 measured levels of pairs, most of them in Si and none a deep one in an oxide, this method's HSE06 missed by 0.09 eV on average and by at most 0.42, so close levels or spins may be in the wrong order, and 14 of the 60 came out metastable or at or beyond a band's edge. Against 18 measured binding energies HSE06 missed by 0.21 eV on average and by at most 0.74, nearly always binding too strongly. Other functionals' values weren't checked against measurements. Levels in wide-gap oxides and nitrides are probably less sure, since they move with the share of exact exchange. The large cell moved about 95% of r²SCAN's levels and bindings by 0.09 eV or less, though it tends to move a layered host's further. Searching 61 defects again, with three times the random moves, found a lower state in HSE06 for 5 of them, by 0.2 to 0.5 eV, and at 7 of 183 stable charges.", "definitions": "The two parts are nearest neighbours of their kinds of site, and an interstitial lies beside its partner or on an atom beside it. A binding energy is the separate parts' energy less the pair's, so it's positive where they attract. At a fixed charge the parts share it in the cheapest way that their counted states allow, which may leave a hole (h⁺) or an electron (e⁻) to the crystal. At a given Fermi level each has its own stable charge, and electrons come and go at that level. A neutral defect is the lowest of its neutral state and its charged ones with their carriers given to the crystal, at the band's edge or self-trapped. Each charge has the lowest sites, shape and spin that were found for it, so a level may join states on unlike sites. Levels are thermodynamic. Stable charges, structures and unlabelled values are HSE06's. A level at or just beyond an edge is of a localised state, and may lie inside the real gap, above all where HSE06's is too narrow. Another functional's values are for the same charges, from its own valence band, and may lie outside its own gap. They're left out where no such state was obtained in it, or its lowest isn't counted. A state isn't counted if a carrier has over 30% of its weight spread on the far half of the atoms, so shallow, hydrogen-like levels are missing, and such a donor or acceptor shows as charged across the gap. Nor is one in which the host breaks down at an extreme charge, by joining its anions with more holes than the parts bring or by further atoms leaving their sites, though most that have a milder charge's shape do count, as do most pairs with v_O at +2. Such states weren't searched in full. A state's energy is its cell's less the perfect cell's, with its electrons exchanged at the valence band's top and no reservoir for its atoms. Its nearest atoms are in Å from its middle. An atom's moment is the spin in its share of the cell, which can be a neighbour's dangling bond's. A small v is a vacancy.", "band_gap_eV": {"HSE06": 2.6, "PBE0": 3.3, "r2SCAN": 1.66}, "binding_energies": {"at_fixed_charge": [{"reaction": "Si_In(+1) + Sn_In(+1) → Si_In–Sn_In(+2)", "binding_eV": {"HSE06": -0.26, "PBE0": -0.25, "r2SCAN": -0.35, "r2SCAN_in_the_large_cell": -0.36}}], "by_fermi_level_in_HSE06": [{"fermi_level": "the host's own trapped hole's", "reaction": "Si_In(+1) + Sn_In(+1) → Si_In–Sn_In(+2)", "binding_eV": {"HSE06": -0.26}}, {"fermi_level": "mid-gap", "reaction": "Si_In(+1) + Sn_In(+1) → Si_In–Sn_In(+2)", "binding_eV": {"HSE06": -0.26}}, {"fermi_level": "the conduction band's bottom", "reaction": "Si_In(+1) + Sn_In(+1) → Si_In–Sn_In(+2)", "binding_eV": {"HSE06": -0.26}}], "between_neutral_defects_in_HSE06": {"binding_eV": {"HSE06": -0.26}, "with_their_carriers_in_the_crystal": ["Si_In–Sn_In(+2)", "Si_In(+1)", "Sn_In(+1)"]}, "further_apart_in_r2SCAN": {"charge": 2, "about": "Some pairings beyond nearest neighbours, on the nearest pair's kinds of site, each relaxed once at its spin, with no search. A negative energy means that it's bound more strongly.", "pairings": [{"sites_apart_Å": 5.08, "energy_above_the_nearest_pair_eV": {"r2SCAN": 0.17}}, {"sites_apart_Å": 5.13, "energy_above_the_nearest_pair_eV": {"r2SCAN": 0.1}}, {"sites_apart_Å": 5.13, "energy_above_the_nearest_pair_eV": {"r2SCAN": 0.15}}]}}, "stable_charges_in_HSE06": [2], "charge_transition_levels": [], "parts_alone": {"Si_In": {"stable_charges_in_HSE06": [1], "charge_transition_levels": []}, "Sn_In": {"stable_charges_in_HSE06": [1], "charge_transition_levels": []}}, "states": [{"method": "HSE06", "charge": 2, "stable_for_fermi_levels_eV": [0.0, 2.6], "net_spin_μB": 0, "structure": "One Si lies on a 6-fold site of In, with 4 O at 1.68 to 1.71 Å. One Sn lies on a 6-fold site of In, with 6 O at 2.01 to 2.24 Å. Those two atoms are 3.37 Å apart.", "energy_eV": {"HSE06": 4531.888}, "of_which_Kumagai_Oba_correction_eV": 0.38, "nearest_atoms": ["Si 0.01 -1.10 -1.28", "Sn -0.01 1.10 1.28", "O -1.09 -1.96 -2.20", "O 0.78 -0.06 -2.35", "O 0.81 -2.08 -0.16", "O -1.02 -0.19 -0.26", "O 1.59 0.61 0.17", "O 1.00 2.60 2.23", "O -1.14 2.52 0.32", "O -1.55 0.38 2.47", "O 1.09 -0.12 2.65", "O 1.60 -2.69 -2.66"], "next_state_found": {"method": "HSE06", "higher_by_eV": {"HSE06": 0.03}, "net_spin_μB": 0, "structure": "One Si lies 0.53 Å from a 6-fold site of In, with 4 O at 1.65 to 1.71 Å. One Sn lies on a 6-fold site of In, with 6 O at 2.01 to 2.11 Å. Those two atoms are 3.93 Å apart."}}], "search": {"charges_tried": [0, 1, 2], "r2SCAN_relaxations_in_the_small_cell": 164, "r2SCAN_relaxations_in_the_main_cell": 7, "HSE06_relaxations": 4}, "host_crystal": {"lattice": "relaxed in r²SCAN", "primitive_cell_Å": ["5.0785 5.0785 5.0785", "5.0785 -5.0785 -5.0785", "-5.0785 5.0785 -5.0785"], "atoms_Å": ["In 0.0000 0.0000 0.0000", "In 0.0000 5.0785 0.0000", "In 0.0000 0.0000 -5.0785", "In 5.0785 0.0000 0.0000", "In -2.1945 5.0785 -2.5393", "In 7.2731 0.0000 -2.5393", "In 2.1945 0.0000 -2.5393", "In 2.8840 5.0785 -2.5393", "In 2.5393 2.8840 0.0000", "In 2.5393 2.1945 -5.0785", "In 7.6178 2.1945 0.0000", "In -2.5393 2.8840 -5.0785", "In 0.0000 2.5393 -7.2731", "In 5.0785 2.5393 2.1945", "In 5.0785 2.5393 -2.8840", "In 0.0000 2.5393 -2.1945", "O 0.9685 1.4232 -3.7361", "O 4.1100 3.6553 -1.3424", "O -0.9685 3.6553 -3.7361", "O 6.0471 1.4232 -1.3424", "O 0.9685 8.7339 -1.3424", "O 4.1100 -3.6553 -3.7361", "O -0.9685 6.5017 -1.3424", "O 6.0471 -1.4232 -3.7361", "O 1.3424 6.0471 -3.6553", "O 3.7361 -0.9685 -1.4232", "O 1.3424 4.1100 -1.4232", "O 3.7361 0.9685 -3.6553", "O 3.7361 6.0471 3.6553", "O 1.3424 -0.9685 -8.7339", "O 3.7361 4.1100 1.4232", "O 1.3424 0.9685 -6.5017", "O 1.4232 6.4210 0.9685", "O 3.6553 -1.3424 -6.0471", "O 3.6553 6.4210 -0.9685", "O 1.4232 -1.3424 -4.1100", "O 3.6553 3.7361 -4.1100", "O 1.4232 1.3424 -0.9685", "O 1.4232 3.7361 -6.0471", "O 3.6553 1.3424 0.9685"], "static_permittivity_in_r2SCAN_xx_yy_zz": [10.5, 10.5, 10.5], "supercells": {"small": {"atoms": 80, "nearest_image_Å": 10.2}, "main": {"atoms": 160, "nearest_image_Å": 14.4, "matrix": [[-1, 1, 0], [-1, -1, -2], [-1, -2, -1]], "k_point": [-0.02, 0.52, -0.25]}, "large": {"atoms": 320, "nearest_image_Å": 17.6}}}, "notes_on_the_results": {"notes_with_values_in_HSE06_unless_they_name_another_method": ["In HSE06 the host traps a hole by itself, 0.11 eV from the band's edge, so a further one that a defect holds no more than 0.05 eV deeper isn't counted."]}, "run_times": ["search of many r²SCAN relaxations, four at a time, in the small cell, 7 runs (80 atoms): 448 to 1,205 s each on 16 vCPUs (AMD EPYC).", "r²SCAN relaxation, in the main cell, 12 runs: 64 to 182 s each on 8 vCPUs (AMD EPYC).", "HSE06 band edges, in the primitive cell (40 atoms): 15 s on 32 vCPUs (AMD EPYC).", "r²SCAN band edges, in the primitive cell, 2 runs (40 atoms): 7 to 12 s each on 32 vCPUs (AMD EPYC).", "HSE06 relaxation, in the main cell, 5 runs: 6 to 9 s each on one H100.", "r²SCAN relaxation, in the large cell: 54 s on 32 vCPUs (AMD EPYC).", "r²SCAN relaxation, in the large cell: 6 s on one H100.", "PBE0 relaxation, in the main cell, 2 runs: 6 to 7 s each on one H100.", "PBE0 band edges, in the primitive cell (40 atoms): 12 s on 32 vCPUs (AMD EPYC)."]}